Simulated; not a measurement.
{"formula": "Hf2Rh5GaB2", "space_group": "P4/mbm", "property": "Bader charges", "method": {"name": "r²SCAN, with Bader's analysis of the density", "program": "our DFT code", "known_error": "In our tests on over 100 crystals, our DFT code's and VASP's mean charges of an element differed by 0.01 e in the median, and by about 0.3 e at most, in perchlorates, where our DFT code's match a calculation with all the electrons."}, "notes": ["Sites are numbered by element in the order of the structure's list, and are given only where an element's atoms differ by 0.05 e or more.", "A Bader charge is not an oxidation state: in a salt it's usually smaller, and in an alloy it also counts how the atoms share the space.", "Our own script averages the atoms' charges, and gives any maximum of the density on a bond between two like atoms of a non-metal or metalloid to those atoms.", "Electrons between the atoms, as in an electride, count as an atom's unless the density has a maximum there.", "The values leave out spin–orbit coupling."], "values": {"mean_charges_e": {"Hf": 1.84, "Rh": -0.73, "Ga": 0.41, "B": -0.22}, "charges_of_unlike_sites_e": {"Rh1": -0.66, "Rh2": -0.75}, "mean_basin_volumes_Å3": {"Hf": 12.2, "Rh": 16.2, "Ga": 12.3, "B": 7.7}}, "structure": {"cell": {"a": 9.102, "c": 3.215}, "sites": [["Hf", "4g", 0.1757, 0.6757, 0], ["Rh", "2c", 0, 0.5, 0.5], ["Rh", "8j", 0.0709, 0.2166, 0.5], ["Ga", "2a", 0, 0, 0], ["B", "4g", 0.3767, 0.8767, 0]], "relaxed_in": "r²SCAN", "starting_structure": "a calculated one from the Alexandria database"}, "ground_state": {"method": "r²SCAN", "program": "our DFT code", "energy_above_hull_meV_per_atom": 19, "magnetic_order": "none"}, "run_times": {"this_property": ["Our DFT code, r²SCAN single point with Bader charges (20 atoms, 324 k-points): 16 s on 16 vCPUs (AMD EPYC)."]}}